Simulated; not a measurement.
{"formula": "K3CuCd2F9", "space_group": "C2/m", "property": "Bader charges", "method": {"name": "r²SCAN+U (U = 3 eV on Cu), with Bader's analysis of the density", "program": "our DFT code", "known_error": "In our tests on over 100 crystals, our DFT code's and VASP's mean charges of an element differed by 0.01 e in the median, and by about 0.3 e at most, in perchlorates, where our DFT code's match a calculation with all the electrons."}, "notes": ["A Bader charge is not an oxidation state: in a salt it's usually smaller, and in an alloy it also counts how the atoms share the space.", "Our own script averages the atoms' charges, and gives any maximum of the density on a bond between two like atoms of a non-metal or metalloid to those atoms.", "The remaining notes are on the crystal's structure and ground state.", "In our tests on five chlorides and bromides, the gap in r²SCAN with a U was up to 1.5 eV too narrow. We have tested no fluoride, whose gap may be several eV too narrow.", "r²SCAN+U can choose the wrong magnetic order, or give one to a crystal that really has none.", "With a U, an order of the d orbitals can distort a crystal far more than it really does."], "structure": {"cell": {"a": 10.344, "b": 6.035, "c": 7.372, "beta": 92.03}, "sites": [["K", "2a", 0, 0, 0], ["K", "4i", 0.3383, 0, 0.3257], ["Cu", "2c", 0, 0, 0.5], ["Cd", "4i", 0.3271, 0, 0.8164], ["F", "2b", 0, 0.5, 0], ["F", "4e", 0.25, 0.25, 0], ["F", "4i", 0.1264, 0, 0.6908], ["F", "8j", 0.1039, 0.2437, 0.3658]], "relaxed_in": "r²SCAN+U (U = 3 eV on Cu)", "starting_structure": "a calculated one from the Alexandria database"}, "values": {"mean_charges_e": {"K": 0.9, "Cu": 1.46, "Cd": 1.49, "F": -0.79}, "mean_basin_volumes_Å3": {"K": 19.5, "Cu": 8.7, "Cd": 13.7, "F": 15.0}}, "ground_state": {"method": "r²SCAN+U", "program": "our DFT code", "energy_above_hull_meV_per_atom": 21, "magnetic_order": "antiferromagnetic"}, "notes_on_the_results": {"notes": ["The remaining notes are on the crystal's structure and ground state.", "The crystal's relaxation began in space group P-3m1 with 15 atoms in the primitive cell, and didn't keep that symmetry."]}, "run_times": {"this_property": ["Our DFT code, r²SCAN+U single point with Bader charges (30 atoms, 90 k-points, spin-polarised): 87 s on 16 vCPUs (Intel Xeon)."]}}